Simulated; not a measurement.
{"formula": "In4Sn3O12", "space_group": "P-1", "property": "electric field gradients and quadrupole couplings", "method": {"name": "r²SCAN", "program": "dft", "known_error": "In our tests on 74 crystals, 83 quadrupole couplings of various elements lay typically 10% from the measured ones, and within 25% four times in five, though small ones can be far off."}, "notes": ["The gradients are for atoms at rest. Vzz is the tensor's principal value of largest size. A coupling is the size of eQVzz/h, for the isotope's tabulated quadrupole moment Q (Stone, IAEA, INDC(NDS)-0833, 2021). A site's number counts its element's sites in the structure's order.", "Spin–orbit coupling is left out, which can move the gradients at and beside In and Sn. In our tests it moved some heavy elements' by next to nothing, and Bi's in Bi₂Se₃ by over half.", "The remaining notes are on the crystal's structure and ground state.", "The gap of an oxide of Zn, Cd, In or tetravalent Sn in r²SCAN is often half the real one."], "caution": "Some of these results are doubtful; see the notes after them.", "values": {"sites": {"In1": {"Vzz_1e21_V_per_m2": 11.3, "asymmetry": 0.37, "Vzz_axis": "at 67° to its shortest bond (to O)", "isotope": "115In", "quadrupole_coupling_size_MHz": 210, "highest_NQR_line_MHz": 34.7}, "In2": {"Vzz_1e21_V_per_m2": 9.23, "asymmetry": 0.18, "Vzz_axis": "at 84° to its shortest bond (to O)", "isotope": "115In", "quadrupole_coupling_size_MHz": 172, "highest_NQR_line_MHz": 28.6}, "In3": {"Vzz_1e21_V_per_m2": -11.2, "asymmetry": 0.89, "Vzz_axis": "towards a neighbouring O", "isotope": "115In", "quadrupole_coupling_size_MHz": 209, "highest_NQR_line_MHz": 32.5}, "In4": {"Vzz_1e21_V_per_m2": 9.16, "asymmetry": 0.72, "Vzz_axis": "at 82° to its shortest bond (to O)", "isotope": "115In", "quadrupole_coupling_size_MHz": 171, "highest_NQR_line_MHz": 27.3}, "Sn1": {"Vzz_1e21_V_per_m2": 10.7, "asymmetry": 0.33}, "Sn2": {"Vzz_1e21_V_per_m2": 10.6, "asymmetry": 0.36}, "Sn3": {"Vzz_1e21_V_per_m2": 7.14, "asymmetry": 0.43}, "O1": {"Vzz_1e21_V_per_m2": 5.27, "asymmetry": 0.68, "isotope": "17O", "quadrupole_coupling_size_MHz": 3.27, "highest_NQR_line_MHz": 0.91}, "O2": {"Vzz_1e21_V_per_m2": -5.4, "asymmetry": 0.32, "isotope": "17O", "quadrupole_coupling_size_MHz": 3.34, "highest_NQR_line_MHz": 0.984}, "O3": {"Vzz_1e21_V_per_m2": 5.15, "asymmetry": 0.62, "isotope": "17O", "quadrupole_coupling_size_MHz": 3.19, "highest_NQR_line_MHz": 0.898}, "O4": {"Vzz_1e21_V_per_m2": -0.97, "asymmetry": 0.19, "isotope": "17O", "quadrupole_coupling_size_MHz": 0.602, "highest_NQR_line_MHz": 0.179}, "O5": {"Vzz_1e21_V_per_m2": -7.31, "asymmetry": 0.77, "isotope": "17O", "quadrupole_coupling_size_MHz": 4.53, "highest_NQR_line_MHz": 1.24}, "O6": {"Vzz_1e21_V_per_m2": -5.62, "asymmetry": 0.54, "isotope": "17O", "quadrupole_coupling_size_MHz": 3.48, "highest_NQR_line_MHz": 0.993}, "O7": {"Vzz_1e21_V_per_m2": -2.04, "asymmetry": 0.34, "isotope": "17O", "quadrupole_coupling_size_MHz": 1.26, "highest_NQR_line_MHz": 0.37}, "O8": {"Vzz_1e21_V_per_m2": -5.0, "asymmetry": 0.34, "isotope": "17O", "quadrupole_coupling_size_MHz": 3.09, "highest_NQR_line_MHz": 0.909}, "O9": {"Vzz_1e21_V_per_m2": -7.24, "asymmetry": 0.66, "isotope": "17O", "quadrupole_coupling_size_MHz": 4.48, "highest_NQR_line_MHz": 1.25}, "O10": {"Vzz_1e21_V_per_m2": -4.12, "asymmetry": 0.99, "isotope": "17O", "quadrupole_coupling_size_MHz": 2.55, "highest_NQR_line_MHz": 0.676}, "O11": {"Vzz_1e21_V_per_m2": -7.01, "asymmetry": 0.6, "isotope": "17O", "quadrupole_coupling_size_MHz": 4.34, "highest_NQR_line_MHz": 1.23}, "O12": {"Vzz_1e21_V_per_m2": -7.65, "asymmetry": 0.66, "isotope": "17O", "quadrupole_coupling_size_MHz": 4.73, "highest_NQR_line_MHz": 1.33}}}, "structure": {"cell": {"a": 6.175, "b": 6.278, "c": 12.513, "alpha": 99.46, "beta": 99.6, "gamma": 99.27}, "sites": [["In", "2i", 0.105, 0.1345, 0.4068], ["In", "2i", 0.185, 0.3931, 0.6838], ["In", "2i", 0.2025, 0.396, 0.1857], ["In", "2i", 0.3623, 0.6845, 0.9484], ["Sn", "2i", 0.1017, 0.1415, 0.9087], ["Sn", "2i", 0.3588, 0.6758, 0.4486], ["Sn", "2i", 0.4942, 0.9945, 0.7473], ["O", "2i", 0.0745, 0.4132, 0.8415], ["O", "2i", 0.0869, 0.8368, 0.9626], ["O", "2i", 0.0904, 0.8188, 0.4601], ["O", "2i", 0.0952, 0.4228, 0.3424], ["O", "2i", 0.1818, 0.0452, 0.1999], ["O", "2i", 0.1816, 0.0555, 0.7039], ["O", "2i", 0.311, 0.4089, 0.0374], ["O", "2i", 0.3298, 0.4268, 0.5434], ["O", "2i", 0.4075, 0.7004, 0.2895], ["O", "2i", 0.4161, 0.6826, 0.7795], ["O", "2i", 0.4309, 0.1012, 0.9031], ["O", "2i", 0.4545, 0.1117, 0.4111]], "relaxed_in": "r²SCAN", "starting_structure": "a calculated one from the Materials Project"}, "ground_state": {"method": "r²SCAN", "program": "dft", "energy_above_hull_meV_per_atom": 39, "magnetic_order": "none"}, "notes_on_the_results": {"notes": ["By Löwdin's projections, In1's p orbital along the axis of Vzz holds 0.37 electrons, and the two across it 0.40 each on average; In2's p orbital along the axis of Vzz holds 0.37 electrons, and the two across it 0.39 each on average; In3's p orbital along the axis of Vzz holds 0.40 electrons, and the two across it 0.38 each on average. These counts move charge from anions to cations, so they compare only between sites with like neighbours, and to about 0.03 electron. In our tests an imbalance of under 0.2 electron followed the gradient poorly.", "Where the asymmetry is near 1, Vzz's sign and axis say little."]}, "run_times": {"this_property": ["r²SCAN single point with electric field gradients (38 atoms, 100 k-points): 23 s on 16 vCPUs (AMD EPYC).", "r²SCAN single point (38 atoms, 100 k-points): 46 s on 16 vCPUs (AMD EPYC).", "Together these used 18 vCPU-minutes."]}}